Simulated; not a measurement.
{"formula": "C13H15NO3", "space_group": "P-1", "property": "orbital make-up of the electronic states", "method": {"name": "r²SCAN+rVV10, with Löwdin's projections of the states", "program": "our DFT code", "known_error": "In our tests on 61 crystals, our DFT code and VASP agreed within 0.05 eV on a centre and 1 point on a share nine times in ten, but another choice of orbitals often changes a share by 10 to 60% of itself, and typically moves a centre by 0.1 eV, or by 0.3 for an early metal's d and 0.7 for a metal's p."}, "notes": ["Our DFT code projects the states on free atoms' orbitals, made orthogonal by Löwdin's method, and our own script averages over energy, so counts and shares are approximate.", "A shell's centre is the mean energy of the middle 80% of its filled states, over all its element's atoms, and its marks are the means around their 10% and 90% points. Its count includes its share of the bonds, so a formally empty shell has one too.", "Energies are from the valence-band top, and states are counted down to −12 eV. A shell may have gaps between its marks, so its centre is a mean and needn't be a level. Weight in a distant band can pull a mark far out, and the centre too.", "The shares of the highest filled and the lowest empty state are means over any states that are degenerate with them. Those within 0.3 eV can differ, since a flatter band nearby can outweigh that state.", "The rest of the states lies in shells that aren't named, such as most elements' outer s, or in no orbital, as between the atoms.", "The remaining notes are on the crystal's structure and ground state.", "In a crystal of molecules, the gap in r²SCAN+rVV10 was typically 35 to 45% narrower than by G₀W₀ in our tests."], "caution": "Some of these results are doubtful; see the notes after them.", "structure": {"cell": {"a": 5.048, "b": 10.274, "c": 11.39, "alpha": 106.71, "beta": 102.07, "gamma": 93.82}, "sites": [["C", "2i", 0.0159, 0.23, 0.1593], ["C", "2i", 0.0221, 0.3549, 0.2742], ["C", "2i", 0.0432, 0.4921, 0.2524], ["C", "2i", 0.161, 0.4905, 0.856], ["C", "2i", 0.1719, 0.8753, 0.8331], ["C", "2i", 0.19, 0.1681, 0.5229], ["C", "2i", 0.2346, 0.5939, 0.3297], ["C", "2i", 0.227, 0.6791, 0.674], ["C", "2i", 0.3059, 0.8291, 0.7379], ["C", "2i", 0.3499, 0.0478, 0.3484], ["C", "2i", 0.4359, 0.0563, 0.8333], ["C", "2i", 0.4429, 0.7983, 0.1269], ["C", "2i", 0.4747, 0.943, 0.736], ["H", "2i", -0.0223, 0.1295, 0.4737], ["H", "2i", 0.134, 0.558, 0.9451], ["H", "2i", 0.1368, 0.3852, 0.8586], ["H", "2i", 0.2063, 0.3519, 0.3438], ["H", "2i", 0.1759, 0.651, 0.5712], ["H", "2i", 0.1948, 0.0799, 0.9645], ["H", "2i", 0.2082, 0.2738, 0.5821], ["H", "2i", 0.2457, 0.6963, 0.3208], ["H", "2i", 0.2205, 0.7893, 0.1097], ["H", "2i", 0.2645, 0.1031, 0.5795], ["H", "2i", 0.3824, 0.578, 0.4067], ["H", "2i", 0.3716, 0.5177, 0.8516], ["H", "2i", 0.3934, 0.6226, 0.7016], ["H", "2i", 0.4988, 0.2593, 0.958], ["H", "2i", 0.512, 0.7526, 0.2015], ["O", "2i", 0.1588, 0.2273, 0.083], ["O", "2i", 0.2157, 0.9432, 0.345], ["O", "2i", 0.355, 0.1703, 0.4344], ["N", "2i", 0.2549, 0.0136, 0.8908]], "relaxed_in": "r²SCAN+rVV10", "starting_structure": "a measured one from the Crystallography Open Database"}, "values": {"filled_shells": {"C 2p": {"electrons_per_atom": 2.7, "centre_eV": -4.7, "lower_mark_eV": -8.5, "upper_mark_eV": -1.0}, "H 1s": {"electrons_per_atom": 0.7, "centre_eV": -5.04, "lower_mark_eV": -9.2, "upper_mark_eV": -2.5}, "O 2p": {"electrons_per_atom": 4.5, "centre_eV": -3.59, "lower_mark_eV": -7.3, "upper_mark_eV": -0.8}, "N 2p": {"electrons_per_atom": 3.6, "centre_eV": -5.98, "lower_mark_eV": -10.0, "upper_mark_eV": -1.0}}, "shares_within_0.3_eV_of_the_valence_band_top_percent": {"C 2p": 73, "O 2p": 19, "H 1s": 5, "N 2p": 1, "the rest": 1}, "shares_within_0.3_eV_of_the_conduction_band_bottom_percent": {"C 2p": 65, "O 2p": 19, "H 1s": 7, "N 2p": 6, "the rest": 4}, "shares_of_the_highest_filled_state_percent": {"C 2p": 77, "O 2p": 16, "H 1s": 5, "N 2p": 1, "the rest": 1}, "shares_of_the_lowest_empty_state_percent": {"C 2p": 67, "O 2p": 19, "H 1s": 7, "N 2p": 4, "the rest": 4}}, "ground_state": {"method": "r²SCAN+rVV10", "program": "our DFT code", "energy_above_hull_meV_per_atom": 177, "magnetic_order": "none"}, "notes_on_the_results": {"notes": ["What a shell has below the lowest energy that is counted, as in the 2s bands of N, O and F, is left out, so its count can be short. That limit may run through a band here, so the marks and centres of N 2p may depend on it.", "The remaining notes are on the crystal's structure and ground state.", "Its volume ends 9% smaller than in the measured structure from which it began. The calculation leaves out thermal and zero-point expansion."]}, "run_times": {"this_property": ["Our DFT code, r²SCAN+rVV10 single point with density of states (64 atoms, 45 k-points, 432-point k-mesh for the density of states): 2.1 min on 16 vCPUs (AMD EPYC)."]}}